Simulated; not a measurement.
{"formula": "Ca3Y2ScSe6", "space_group": "C2/m", "property": "electric field gradients and quadrupole couplings", "method": {"name": "r²SCAN", "program": "dft", "known_error": "In our tests on 74 crystals, 83 quadrupole couplings of various elements lay typically 10% from the measured ones, and within 25% four times in five, though small ones can be far off."}, "notes": ["The gradients are for atoms at rest. Vzz is the tensor's principal value of largest size. A coupling is the size of eQVzz/h, for the isotope's tabulated quadrupole moment Q (Stone, IAEA, INDC(NDS)-0833, 2021). A site's number counts its element's sites in the structure's order."], "caution": "Some of these results are doubtful; see the notes after them.", "structure": {"cell": {"a": 17.895, "b": 4.064, "c": 8.224, "beta": 104.28}, "sites": [["Ca", "2a", 0, 0, 0], ["Ca", "4i", 0.3327, 0, 0.6657], ["Y", "4i", 0.335, 0, 0.1693], ["Sc", "2c", 0, 0, 0.5], ["Se", "4i", 0.1621, 0, 0.5826], ["Se", "4i", 0.1677, 0, 0.0814], ["Se", "4i", 0.4999, 0, 0.7375]], "relaxed_in": "r²SCAN", "starting_structure": "a calculated one from the Alexandria database"}, "values": {"sites": {"Ca1": {"Vzz_1e21_V_per_m2": -0.53, "asymmetry": 0.55, "isotope": "43Ca", "quadrupole_coupling_size_MHz": 0.524, "highest_NQR_line_MHz": 0.109}, "Ca2": {"Vzz_1e21_V_per_m2": 0.32, "asymmetry": 0.5, "isotope": "43Ca", "quadrupole_coupling_size_MHz": 0.316, "highest_NQR_line_MHz": 0.066}, "Y": {"Vzz_1e21_V_per_m2": -0.26, "asymmetry": 0.18}, "Sc": {"Vzz_1e21_V_per_m2": -0.34, "asymmetry": 0.2, "Vzz_axis": "at 33° to its shortest bond (to Se)", "isotope": "45Sc", "quadrupole_coupling_size_MHz": 1.83, "highest_NQR_line_MHz": 0.39}, "Se1": {"Vzz_1e21_V_per_m2": 2.21, "asymmetry": 0.1}, "Se2": {"Vzz_1e21_V_per_m2": 0.34, "asymmetry": 0.18}, "Se3": {"Vzz_1e21_V_per_m2": -2.61, "asymmetry": 0.09}}}, "ground_state": {"method": "r²SCAN", "program": "dft", "energy_above_hull_meV_per_atom": 33, "magnetic_order": "none"}, "notes_on_the_results": {"notes": ["At Sc, a coarser mesh of k-points changes the gradient by 8%.", "At Ca1, Ca2, Y, Se1, Se2 and Se3, a coarser mesh of k-points may change the gradient by up to a quarter, or by 0.04 × 10²¹ V/m² where it is small."]}, "run_times": {"this_property": ["r²SCAN single point with electric field gradients, 2 runs (12 atoms): 16 s (288 k-points) and 28 s (756 k-points) on 16 vCPUs (AMD EPYC)."]}}